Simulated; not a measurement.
{"formula": "Fe7Al12", "space_group": "P-1", "property": "magnetic ground state among collinear orders", "method": {"name": "r²SCAN", "program": "dft", "known_error": "On metals of V to Ni other than oxides and halides in our tests, it told rightly whether a magnet has a net moment or is an antiferromagnet in 82 of 96, made strong magnets' net moments 14% too large on average, and gave moments to 13 of 22 that have no magnetic order. Its competing phases and elements may have used one too. Put on one zero, their energies agreed within 0.13 meV per atom in nine of ten, but about one magnetic run in fifty ended in another state."}, "notes": ["The moments are spins alone, and a site's is that within a sphere whose radius is about 0.4 of its atom's shortest bond.", "A label such as Fe1 counts that element's sites, in the structure's order.", "r²SCAN puts the magnetic metals Cr, Fe and Co too low in energy beside many of their compounds, so one that has been made can seem unstable, most of all where that element is among its competing phases.", "r²SCAN can give a metal moments that are too large, or that the real one lacks, and can choose the wrong order."], "caution": "Some of these results are doubtful; see the notes after them.", "structure": {"cell": {"a": 4.83, "b": 6.363, "c": 8.789, "alpha": 89.24, "beta": 73.76, "gamma": 83.15}, "sites": [["Fe", "1a", 0, 0, 0], ["Fe", "2i", 0.1058, 0.3411, 0.119], ["Fe", "2i", 0.2467, 0.5212, 0.5894], ["Fe", "2i", 0.4426, 0.8435, 0.4222], ["Al", "2i", 0.1187, 0.1875, 0.4759], ["Al", "2i", 0.1812, 0.295, 0.8249], ["Al", "2i", 0.2502, 0.8793, 0.7102], ["Al", "2i", 0.2882, 0.5462, 0.3013], ["Al", "2i", 0.3511, 0.9818, 0.1643], ["Al", "2i", 0.3445, 0.6609, 0.9653]], "relaxed_in": "r²SCAN", "starting_structure": "a calculated one from the Materials Project"}, "values": {"magnetic_order": "antiferromagnetic", "kind_of_order_is_decided_in_this_method": true, "net_moment_μB_per_formula_unit": 0.0, "site_moments_μB": {"Fe1": [1.85, -1.85], "Fe2": [2.02, -2.02], "Fe3": [2.4, -2.4], "Fe4": [2.03, -2.03], "Al2": [0.07, -0.07], "Al3": [0.06, -0.06]}, "list_of_orders": [{"order": "parallel spins", "energy_meV_per_magnetic_atom": 0}, {"order": "the ground state's order (spins opposed in none of the Fe3–Fe4 pairs at 2.53 Å, none at 2.57 Å, none of the Fe1–Fe2 pairs at 2.59 Å, none of the Fe4–Fe4 pairs at 2.76 Å and all of the Fe3–Fe3 pairs at 3.12 Å)", "energy_meV_per_magnetic_atom": 4.6}, {"order": "spins opposed in none of the Fe3–Fe4 pairs at 2.53 Å, none at 2.57 Å, none of the Fe1–Fe2 pairs at 2.59 Å, all of the Fe4–Fe4 pairs at 2.76 Å and none of the Fe3–Fe3 pairs at 3.12 Å", "energy_meV_per_magnetic_atom": 12.7}, {"order": "spins opposed in all of the Fe3–Fe4 pairs at 2.53 Å, none at 2.57 Å, none of the Fe1–Fe2 pairs at 2.59 Å, none of the Fe4–Fe4 pairs at 2.76 Å and none of the Fe3–Fe3 pairs at 3.12 Å", "energy_meV_per_magnetic_atom": 70}]}, "ground_state": {"method": "r²SCAN", "program": "dft", "energy_above_hull_meV_per_atom": 23}, "notes_on_the_results": {"notes": ["By their coarse meshes of k-points, the list's energies can be several meV off.", "Spins are parallel out to 3.18 Å, and opposed in all of the Fe3–Fe3 pairs at 3.24 Å and in none of the Fe1–Fe4 pairs at 4.12 Å.", "This is the lowest state found from 46 collinear starts. The list's distances and energies, per Fe, are from rougher runs with fewer k-points, on the structure relaxed from parallel spins. With the two compared states relaxed and with the full k-points, this state lies 6.4 meV per Fe below parallel spins. The list leaves out further states, from +27 up.", "This order ends lower than in the list, after a relaxation that shifts atoms by up to 0.10 Å."]}}